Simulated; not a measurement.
{"formula": "La2ZrRh4As3", "space_group": "P-4m2", "property": "electric field gradients and quadrupole couplings", "method": {"name": "r²SCAN", "program": "dft", "known_error": "In our tests on 74 crystals, 83 quadrupole couplings of various elements lay typically 10% from the measured ones, and within 25% four times in five, though small ones can be far off."}, "notes": ["The gradients are for atoms at rest. Vzz is the tensor's principal value of largest size. A coupling is the size of eQVzz/h, for the isotope's tabulated quadrupole moment Q (Stone, IAEA, INDC(NDS)-0833, 2021). A site's number counts its element's sites in the structure's order."], "caution": "Some of these results are doubtful; see the notes after them.", "values": {"sites": {"La": {"Vzz_1e21_V_per_m2": 3.42, "asymmetry": 0.6, "isotope": "139La", "quadrupole_coupling_size_MHz": 17.0, "highest_NQR_line_MHz": 3.51}, "Zr": {"Vzz_1e21_V_per_m2": 5.82, "asymmetry": 0.0, "isotope": "91Zr", "quadrupole_coupling_size_MHz": 24.8, "highest_NQR_line_MHz": 7.43}, "Rh1": {"Vzz_1e21_V_per_m2": -6.11, "asymmetry": 0.0}, "Rh2": {"Vzz_1e21_V_per_m2": -3.61, "asymmetry": 0.0}, "Rh3": {"Vzz_1e21_V_per_m2": 16.2, "asymmetry": 0.14}, "As1": {"Vzz_1e21_V_per_m2": 6.3, "asymmetry": 0.0, "Vzz_axis": "along c", "isotope": "75As", "quadrupole_coupling_size_MHz": 47.4, "highest_NQR_line_MHz": 23.7}, "As2": {"Vzz_1e21_V_per_m2": -2.71, "asymmetry": 0.08, "Vzz_axis": "along c (towards a neighbouring Rh)", "isotope": "75As", "quadrupole_coupling_size_MHz": 20.4, "highest_NQR_line_MHz": 10.2}}}, "structure": {"cell": {"a": 4.163, "c": 11.057}, "sites": [["La", "2g", 0, 0.5, 0.2695], ["Zr", "1a", 0, 0, 0], ["Rh", "1c", 0.5, 0.5, 0.5], ["Rh", "1d", 0, 0, 0.5], ["Rh", "2g", 0, 0.5, 0.856], ["As", "1b", 0.5, 0.5, 0], ["As", "2g", 0, 0.5, 0.6315]], "relaxed_in": "r²SCAN", "starting_structure": "a calculated one from the Alexandria database"}, "ground_state": {"method": "r²SCAN", "program": "dft", "energy_above_hull_meV_per_atom": 112, "magnetic_order": "none"}, "notes_on_the_results": {"notes": ["By Löwdin's projections, As1's p orbital along the axis of Vzz holds 1.22 electrons, and the two across it 1.29 each on average; As2's p orbital along the axis of Vzz holds 1.23 electrons, and the two across it 1.18 each on average. These counts move charge from anions to cations, so they compare only between sites with like neighbours, and to about 0.03 electron. In our tests an imbalance of under 0.2 electron followed the gradient poorly.", "At La, Zr, Rh1, Rh2 and Rh3, a coarser mesh of k-points may change the gradient by up to a quarter, or by 0.04 × 10²¹ V/m² where it is small."]}, "run_times": {"this_property": ["r²SCAN single point with electric field gradients (10 atoms, 1,960 k-points): 35 s on 16 vCPUs (AMD EPYC).", "r²SCAN single point with electric field gradients (10 atoms, 968 k-points): 73 s on 4 vCPUs (AMD EPYC).", "r²SCAN single point (10 atoms, 432 k-points): 43 s on 4 vCPUs (AMD EPYC).", "Together these used 17 vCPU-minutes."]}}